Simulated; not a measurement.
{"formula": "SrPtGe", "space_group": "P2_13", "property": "surface energy and work function", "of": {"face": "(1 1 1)", "terminations": ["3 Sr, with 3 Pt at 1.09 Å beneath it as cut", "3 Ge, with Pt at 0.32 Å beneath it as cut"]}, "method": {"name": "r²SCAN on a slab", "program": "dft", "known_error": "In our r²SCAN tests, work functions were 0.2 eV too low on average and up to 0.7 (37 faces of 16 crystals), and five elements' mean surface energies within 21% of measurement; compounds' are untested."}, "notes": ["The surface stress is rough: in our test on one face of a metal, it went from 0.8 to 1.9 N/m with the mesh and the thickness.", "The cut breaks 13.1 Sr–Ge (3.38 to 3.42 Å), 7.9 Sr–Sr (4.06 Å), 5.3 Sr–Pt (3.26 to 3.33 Å) and 3.9 Pt–Ge (2.41 Å) bonds per nm², for the two new faces together.", "The slab's two sides differ, so its energy and stress are their means, and any pair of numbers is in the order of the terminations.", "The slab is bare and stoichiometric. A learned potential (PET-OMat) chose its cut and starting positions, from which r²SCAN relaxed it, with its middle held. A reconstruction may have been missed, and no other thickness was tried.", "The values leave out spin–orbit coupling."], "values": {"mean_surface_energy_J_per_m2": 1.11, "work_function_eV": [2.36, 4.35], "mean_tensile_surface_stress_averaged_over_directions_N_per_m": 0.4, "outer_atoms_move_out_from_slab_middle_A": [{"Sr": -0.18}, {"Ge": -0.06}]}, "structure": {"cell": {"a": 6.627}, "sites": [["Sr", "4a", 0.1176, 0.1176, 0.1176], ["Pt", "4a", 0.8336, 0.8336, 0.8336], ["Ge", "4a", 0.4156, 0.4156, 0.4156]], "relaxed_in": "r²SCAN", "starting_structure": "a calculated one from the Materials Project", "slab": {"atoms": 36, "thickness_A": 11.5, "surface_cell": {"a": 9.37, "b": 9.37, "gamma": 60.0}}}, "ground_state": {"method": "r²SCAN", "program": "dft", "energy_above_hull_meV_per_atom": 0, "magnetic_order": "none"}, "notes_on_the_results": {"notes": ["Another cut of this face gives 1.11 J/m², as the mean of its two sides."]}, "run_times": {"this_property": ["The learned potential PET-OMat, first guess at the structure, which DFT may not use (12 atoms): 9 s on 4 vCPUs (Intel Xeon).", "The learned potential PET-OMat, screening and relaxations of candidate slabs, 4 runs (at most 112 atoms): from 74 s (1 face) to 4.3 min (9 faces) on 16 vCPUs (AMD EPYC), summing to 8.8 min.", "r²SCAN relaxation in a fixed cell, 5 runs (cell with vacuum): from 40 s (36 atoms, 16 k-points, 5 steps) to 1.8 min (24 atoms, 36 k-points, 9 steps) on 16 vCPUs (AMD EPYC), summing to 5.8 min.", "r²SCAN single point, 7 runs: from 32 s (12 atoms, 810 k-points) to 90 s (36 atoms, 54 k-points, cell with vacuum) on 16 vCPUs (AMD EPYC), summing to 5.9 min.", "r²SCAN single point (12 atoms, 612 k-points): 3.5 min on 4 vCPUs (AMD EPYC).", "Together these used 5.7 vCPU-hours.", "These runs were for 5 cuts of its faces together."]}}